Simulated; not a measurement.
{"formula": "K2CrHf2Se6", "space_group": "C2/m", "property": "magnetic ground state among collinear orders", "method": {"name": "r²SCAN+rVV10", "program": "dft", "known_error": "On insulators without a U in our tests, it told rightly whether a magnet has a net moment or is an antiferromagnet in 124 of 135, missed measured ordered moments by 0.4 μB on average, and gave an order to 9 of 22 that really have none. Its competing phases and elements may have used any of our builds. Put on one zero, their energies agreed within 0.13 meV per atom in nine of ten, but about one magnetic run in fifty ended in another state."}, "notes": ["The moments are spins alone, and a site's is that within a sphere whose radius is about 0.4 of its atom's shortest bond.", "A label such as Se1 counts that element's sites, in the structure's order.", "The values with spin–orbit coupling rest on a further run, with no atom moved and the spins started along c. All the others leave it out.", "Without a U, the gap in r²SCAN+rVV10 of a compound with moments on an open d shell can be several times too narrow.", "r²SCAN puts the magnetic metals Cr, Fe and Co too low in energy beside many of their compounds, so this crystal's energy above the hull may be too high."], "caution": "Some of these results are doubtful; see the notes after them.", "structure": {"cell": {"a": 6.616, "b": 11.56, "c": 8.02, "beta": 105.7}, "sites": [["K", "4g", 0, 0.1621, 0], ["Cr", "2c", 0, 0, 0.5], ["Hf", "4h", 0, 0.3288, 0.5], ["Se", "4i", 0.2661, 0, 0.3132], ["Se", "8j", 0.2396, 0.1672, 0.6988]], "relaxed_in": "r²SCAN+rVV10", "starting_structure": "a calculated one from the Alexandria database"}, "values": {"magnetic_order": "antiferromagnetic", "kind_of_order_is_decided_in_this_method": true, "net_moment_μB_per_formula_unit": 0.0, "site_moments_μB": {"Cr": [3.46, -3.46], "Se1": [0.03, -0.03]}, "with_spin_orbit": {"sizes_of_spin_moments_μB": {"Cr": 3.46}}, "without_it_on_the_same_k_points": {"sizes_of_spin_moments_μB": {"Cr": 3.46}}, "list_of_orders": [{"order": "the ground state's order (spins opposed in none of the Cr–Cr pairs at 6.62 Å, all at 6.66 Å and all at 8.02 Å)", "energy_meV_per_magnetic_atom": -4.1}, {"order": "spins opposed in none of the Cr–Cr pairs at 6.62 Å, all at 6.66 Å and none at 8.02 Å", "energy_meV_per_magnetic_atom": -4.0}, {"order": "spins opposed in all of the Cr–Cr pairs at 6.62 Å, half at 6.66 Å and all at 8.02 Å", "energy_meV_per_magnetic_atom": -2.6}, {"order": "spins opposed in all of the Cr–Cr pairs at 6.62 Å, half at 6.66 Å and none at 8.02 Å", "energy_meV_per_magnetic_atom": -2.5}, {"order": "parallel spins", "energy_meV_per_magnetic_atom": 0}]}, "ground_state": {"method": "r²SCAN+rVV10", "program": "dft", "energy_above_hull_meV_per_atom": 3}, "notes_on_the_results": {"notes": ["By their coarse meshes of k-points, the list's energies can be several meV off.", "Spins are parallel out to 6.62 Å, and opposed in all of the Cr–Cr pairs at 6.66 Å and in all at 8.02 Å. With its spins parallel, the net moment is 4.00 μB per formula unit, which counts the spin outside the spheres too.", "This is the lowest state found from six collinear starts. The list's distances and energies, per Cr, are from rougher runs with fewer k-points, on the structure relaxed from parallel spins. With the full k-points, and relaxed only where that promised a gain, this state lies 3.9 meV per Cr below parallel spins. Relaxing this order promised next to no gain, so its structure is the one to which the parallel start relaxed. The list leaves out further states, from 0.0 up."]}}